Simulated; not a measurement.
{"formula": "CoS2", "space_group": "Pa-3", "property": "relaxed structure and ground state", "method": {"name": "MS2", "program": "VASP 6.6.1", "in_general": "The crystal is relaxed with density functional theory in VASP, a plane-wave PAW code, using MS2, a meta-GGA functional, with spin. DFT starts from a learned potential's guess (PET-MAD or PET-OMat) where that lies near the starting structure, and from the starting structure too where the guess goes far. A few collinear magnetic orders are tried wherever a moment survives, and the relaxation keeps the starting symmetry unless such an order lowers it. All this is at 0 K, for perfectly ordered crystals, without zero-point energy, spin–orbit coupling, a Hubbard U or long-range dispersion forces. VASP gives the energies, forces and stresses, and our own optimiser moves the atoms and the cell, with the stress corrected for the finite cutoff. In our tests, runs on one structure settled in states up to 0.17 eV per atom apart, and volumes were up to 8% too small.", "caveats": ["The ground state's runs didn't search the filling of the open d or f shell, so a state of lower energy, perhaps with a gap, may have been missed.", "In our tests on magnetic metals, MS2's runs in VASP on one structure settled in states up to 0.17 eV per atom apart."]}, "values": {"volume_Å3_per_atom": 14.13, "density_g_per_cm3": 4.82, "formation_energy_eV_per_atom": -0.469, "band_gap_eV": 0.0, "magnetic_order": "ferromagnetic", "net_spin_moment_μB_per_formula_unit": 1.0, "largest_atomic_spin_moment_μB": 1.0}, "structure": {"cell": {"a": 5.535}, "sites": [["Co", "4a", 0, 0, 0], ["S", "8c", 0.3909, 0.3909, 0.3909]], "relaxed_in": "MS2", "starting_structure": "a measured one from the Crystallography Open Database", "before_relaxation": {"space_group": "Pa-3", "cell": {"a": 5.538}, "sites": [["Co", "4a", 0, 0, 0], ["S", "8c", 0.3899, 0.3899, 0.3899]]}}, "measured": ["Measured at an unlisted temperature: a = 5.538 Å (Nowack et al., Acta Crystallographica B, 1991; COD 9007682). The relaxed volume is 0.2% smaller. In the measured cell, the relaxed fractional coordinates put every atom within 0.01 Å of its measured place."], "notes_on_the_results": {"notes": ["Relaxed CoS₂: space group Pa-3, 12 atoms in the primitive cell, 14.13 Å³ per atom, 4.82 g/cm³", "Neighbours: Co has 6 S at 2.33 Å [CoS₆ octahedron, angles 86 to 94°]. S has 1 S at 2.09 Å and 3 Co at 2.33 Å. The shortest Co–Co distance is 3.91 Å.", "Formation energy: −0.469 eV per atom, from ferromagnetic fcc Co (space group Fm-3m, not its usual form) and orthorhombic S₈ (space group Fddd).", "Magnetism: ferromagnetic, with a net moment of 1.00 μB per formula unit (μ₀M = 0.275 T). The moments within atomic spheres, whose radii are about 0.4 of each atom's shortest bond and so grow with it, are Co 1.00 μB.", "This is the lowest state found from 13 collinear starts. On the structure relaxed from parallel spins, rougher runs with fewer k-points give the states these energies in meV per Co, by the share of Co–Co pairs that are opposed: parallel, 0; 1/4 at 3.91 Å and half at 5.53 Å, +60; 1/3 at 3.91 Å and 1/3 at 5.53 Å, +61; 2/3 at 3.91 Å and none at 5.53 Å, +100. With each relaxed and with the full k-points, the best other state of short period lies 40 meV per Co higher. An order that turns over less often, as with two layers up and two down, or unevenly, as with one spin in four, lies closer to parallel spins, at +35 meV per Co with the full k-points, but isn't counted as the best other state. The list leaves out further states, from +101 up.", "The Co ions lie on a symmetry axis with their d level partly filled, and no run started from a Jahn–Teller distortion that alternates from ion to ion. So MS2 could have missed a gap that needs such a distortion, or an order of the orbitals or charges.", "Band gap (MS2): none, so it is a metal. The density of states at the Fermi level, averaged over about 0.1 eV, is 0.32 per eV per atom. Its spin polarisation is 100%, in favour of the majority spin. It is a half-metal: the minority spin has a gap of 2.42 eV, with the Fermi level 1.66 eV above the gap's lower edge."]}, "run_times": {"this_calculation": ["VASP, MS2 single point, 4 runs (12 atoms, light settings): from 2.0 min (128 k-points) to 8.0 min (128 k-points, spin-polarised) on 4 vCPUs, summing to 20 min.", "VASP, MS2 single point, 13 runs (spin-polarised): from 3.3 min (12 atoms, 128 k-points, light settings) to 37 min (24 atoms, 144 k-points) on 16 vCPUs, summing to 3.0 h.", "The learned potential PET-OMat, finite-difference Hessian to precondition DFT's relaxation, 4 runs: from 8 s (12 atoms) to 11 s (24 atoms) on 4 vCPUs (AMD EPYC), summing to 38 s.", "VASP, MS2 relaxation, 2 runs (12 atoms, 128 k-points, spin-polarised): 13 min (4 steps) and 26 min (7 steps) on 16 vCPUs (Intel Xeon).", "VASP, MS2 relaxation, 2 runs (24 atoms, spin-polarised): 54 min (64 k-points, 5 steps) and 1.7 h (144 k-points, 8 steps) on 32 vCPUs (AMD EPYC).", "VASP, MS2 single point with band energies (12 atoms, 250 k-points, bands at 74 k-points, spin-polarised): 15 min on 16 vCPUs (AMD EPYC).", "Together these used 147 vCPU-hours."]}}